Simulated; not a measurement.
{"formula": "Na3Sb", "space_group": "P6_3/mmc", "property": "relaxed structure and ground state", "method": {"name": "HSEsol", "program": "dft", "in_general": "The crystal is relaxed with density functional theory in a plane-wave PAW code, using HSEsol, a hybrid of PBEsol with a quarter of exact exchange at short range, with spin. DFT starts from a learned potential's guess (PET-MAD or PET-OMat) where that lies near the starting structure, and from the starting structure too where the guess goes far. A few collinear magnetic orders are tried wherever a moment survives, and the relaxation keeps the starting symmetry unless such an order lowers it. All this is at 0 K, for perfectly ordered crystals, without zero-point energy, spin–orbit coupling, a Hubbard U or long-range dispersion forces. Here r²SCAN relaxes each crystal first and searches its magnetic orders. HSEsol then relaxes it again on a coarser k-mesh, and its energy is corrected to the usual mesh by the change that r²SCAN shows between the two. In HSE06, where we tested it, that leaves an error of about 2 meV per atom in an insulator, and up to 20 in a metal. Where both functionals give a crystal no moments and a gap of over 0.15 eV, and r²SCAN shows that the coarser mesh displaces its structure, that is corrected in the same way.", "caveats": ["HSEsol keeps HSE06's screening length, which HSE06's authors chose partly by its agreement with 13 solids' measured band gaps, and this crystal may have been among them."]}, "structure": {"cell": {"a": 5.299, "c": 9.414}, "sites": [["Na", "2b", 0, 0, 0.25], ["Na", "4f", "1/3", "2/3", 0.5829], ["Sb", "2c", "1/3", "2/3", 0.25]], "relaxed_in": "HSEsol", "starting_structure": "a measured one from the Crystallography Open Database", "before_relaxation": {"space_group": "P6_3/mmc", "cell": {"a": 5.355, "c": 9.496}, "sites": [["Na", "2b", 0, 0, 0.25], ["Na", "4f", "1/3", "2/3", 0.583], ["Sb", "2c", "1/3", "2/3", 0.25]]}}, "values": {"volume_Å3_per_atom": 28.62, "density_g_per_cm3": 2.77, "formation_energy_eV_per_atom": -0.508, "band_gap_eV": 1.01, "least_direct_gap_eV": 1.01, "magnetic_order": "none"}, "measured": ["Measured at an unlisted temperature: a = 5.355 Å and c = 9.496 Å (Zeitschrift für Physikalische Chemie, Abteilung B: Chemie der Elementarprozesse, Aufbau der Materie 37, 323, 1937; COD 1010292). Cells that old were often given in kX units, and so may be 0.2% too short. The relaxed volume is 2.9% smaller. In the measured cell, the relaxed fractional coordinates put every atom within 0.01 Å of its measured place."], "notes_on_the_results": {"notes": ["Relaxed Na₃Sb: space group P6_3/mmc, 8 atoms in the primitive cell, 28.62 Å³ per atom, 2.77 g/cm³", "Neighbours: Na1 has 3 Sb at 3.06 Å and 6 Na at 3.44 Å. Na2 has 4 Sb (1 at 3.13 and 3 at 3.44 Å) and 7 Na (1 at 3.15, 3 at 3.43 and 3 at 3.44 Å). Sb has 11 Na (3 at 3.06, 2 at 3.13 and 6 at 3.44 Å).", "Formation energy: −0.508 eV per atom, from bcc Na (space group Im-3m) and rhombohedral Sb (space group R-3m).", "Magnetism: no moments.", "r²SCAN had relaxed the crystal to 29.15 Å³ per atom.", "Band gap (HSEsol): 1.01 eV, direct, at Γ. On this structure r²SCAN's gap is 1.03 eV, and direct."]}, "run_times": {"this_calculation": ["r²SCAN single point, 4 runs (8 atoms): from 7 s (196 k-points) to 10 s (192 k-points) on 4 vCPUs (Intel Xeon), summing to 33 s.", "r²SCAN relaxation (8 atoms, 108 k-points, 4 steps): 8 s on 4 vCPUs (Intel Xeon).", "HSEsol relaxation (8 atoms, 48 k-points, 4 steps): 56 s on 16 vCPUs (AMD EPYC).", "r²SCAN single point with band energies, 2 runs (8 atoms, 75 k-points): 9 s (bands at 3 k-points) and 13 s (bands at 48 k-points) on 4 vCPUs (Intel Xeon).", "HSEsol single point with band energies (8 atoms, 75 k-points, bands at 1 k-point): 48 s on 16 vCPUs (Intel Xeon).", "Together these used 32 vCPU-minutes."]}}